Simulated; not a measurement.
{"formula": "Ca5Al2P6", "space_group": "Pbam", "property": "Seebeck coefficient against doping and temperature", "of": {"carriers": "holes"}, "method": {"name": "Boltzmann equation at a constant relaxation time, on r²SCAN's bands with spin–orbit coupling", "program": "The DFT code and BoltzTraP2 26.3.1", "known_error": "In our tests on 18 doped crystals with gaps under 1 eV in r²SCAN, it missed 76 measured coefficients by 24 μV/K in the median, and nine in ten by under 100. Our checks add no k-points between the lines that a note describes, so a value can occasionally be off by several times what they show, above all where many bands cross near an edge, as in a supercell."}, "notes": ["Each mass is that of one parabolic band with as many holes and the same conductivity or Seebeck coefficient. Those are of the holes alone, and count the undoped crystal's own among them.", "While one sign of carrier conducts, the coefficient depends on how the relaxation time changes with energy, and not on its length. The second set of values has scattering in proportion to the density of states, which in doped crystals missed measurements by more, nearly always falling short, and sometimes had the wrong sign.", "The highest power factor is sought among the dopings of 10¹⁷ to 10²¹ per cm³ that give the coefficient the carriers' own sign, and leave the Fermi level within 0.5 eV of the gap.", "Doping only moves the Fermi level in the static crystal's bands, which is crude at 10²¹ per cm³. Phonon drag and polarons are left out, and whether the crystal can be so doped or so heated isn't calculated."], "caution": "Some of these results are doubtful; see the notes after them.", "values": {"net_doping_per_cm3": [1e+18, 1e+19, 1e+20, 1e+21], "seebeck_coefficient_microvolt_per_K": {"300 K": [585, 387, 190, 15], "600 K": [629, 437, 238, 33], "900 K": [182, 438, 260, 51]}, "seebeck_coefficient_with_scattering_by_density_of_states_microvolt_per_K": {"300 K": [581, 383, 191, 28], "600 K": [640, 456, 260, 50], "900 K": [57, 447, 283, 59]}, "seebeck_coefficient_by_axis_microvolt_per_K": {"a": {"300 K": [574, 375, 174, 76], "600 K": [455, 419, 222, 160], "900 K": [-518, 146, 340, 276]}, "b": {"300 K": [541, 342, 138, -22], "600 K": [541, 373, 170, -10], "900 K": [-381, 268, 195, 67]}, "c": {"300 K": [589, 391, 195, 15], "600 K": [636, 441, 241, 34], "900 K": [299, 448, 262, 49]}}, "conductivity_over_relaxation_time_1e18_per_ohm_m_s": {"300 K": [0.043, 0.43, 4.2, 31], "600 K": [0.039, 0.39, 3.8, 30], "900 K": [0.1, 0.37, 3.5, 28]}, "conductivity_over_relaxation_time_by_axis_1e18_per_ohm_m_s": {"a": {"300 K": [0.00042, 0.0042, 0.04, 0.19], "600 K": [0.00036, 0.0032, 0.03, 0.28], "900 K": [0.0083, 0.0046, 0.032, 0.55]}, "b": {"300 K": [0.012, 0.12, 1.0, 1.0], "600 K": [0.007, 0.068, 0.6, 1.2], "900 K": [0.041, 0.053, 0.42, 1.4]}, "c": {"300 K": [0.12, 1.2, 12, 91], "600 K": [0.11, 1.1, 11, 88], "900 K": [0.25, 1.0, 10, 83]}}, "undoped_seebeck_coefficient_microvolt_per_K": {"600 K": -73, "900 K": -22}, "undoped_seebeck_coefficient_with_scattering_by_density_of_states_microvolt_per_K": {"600 K": -369, "900 K": -139}, "undoped_seebeck_coefficient_by_axis_microvolt_per_K": {"a": {"600 K": -747, "900 K": -532}, "b": {"600 K": -616, "900 K": -466}, "c": {"600 K": 132, "900 K": 117}}, "undoped_conductivity_over_relaxation_time_1e18_per_ohm_m_s": {"600 K": 0.0046, "900 K": 0.095}, "undoped_conductivity_over_relaxation_time_by_axis_1e18_per_ohm_m_s": {"a": {"600 K": 0.0007, "900 K": 0.012}, "b": {"600 K": 0.0029, "900 K": 0.054}, "c": {"600 K": 0.01, "900 K": 0.22}}, "undoped_carriers_of_each_sign_per_cm3": {"600 K": 5.2e+16, "900 K": 1.2e+18}, "fermi_level_below_the_valence_band_top_eV": {"300 K": [-0.12, -0.06, 0.01, 0.22], "600 K": [-0.29, -0.17, -0.04, 0.22], "900 K": [-0.41, -0.28, -0.09, 0.22]}, "conductivity_mass_in_electron_masses": {"300 K": [0.65, 0.65, 0.67, 0.91], "600 K": [0.73, 0.73, 0.74, 0.95], "900 K": [0.79, 0.79, 0.8, 1.0]}, "seebeck_mass_in_electron_masses": {"300 K": [2.0, 2.0, 1.9, 0.5], "600 K": [1.5, 1.5, 1.4, 0.56], "900 K": [1.2, 1.2, 1.1, 0.57]}, "highest_power_factor_over_relaxation_time_1e10_W_per_m_K2_s": {"300 K": 15, "600 K": 23, "900 K": 27}, "doping_at_that_power_factor_per_cm3": {"300 K": 1e+20, "600 K": 2e+20, "900 K": 2e+20}, "seebeck_coefficient_at_that_power_factor_microvolt_per_K": {"300 K": 174, "600 K": 184, "900 K": 189}, "gap_of_these_bands_eV": 0.81}, "structure": {"cell": {"a": 11.111, "b": 12.765, "c": 4.026}, "sites": [["Ca", "2a", 0, 0, 0], ["Ca", "4g", 0.0891, 0.2536, 0], ["Ca", "4g", 0.1782, 0.5101, 0], ["Al", "4h", 0.1707, 0.7115, 0.5], ["P", "4g", 0.1592, 0.8134, 0], ["P", "4h", 0.0139, 0.4121, 0.5], ["P", "4h", 0.1594, 0.1008, 0.5]], "relaxed_in": "r²SCAN", "starting_structure": "a calculated one from the Alexandria database"}, "ground_state": {"method": "r²SCAN", "program": "dft", "energy_above_hull_meV_per_atom": 12, "magnetic_order": "none"}, "notes_on_the_results": {"notes": ["The undoped crystal's own electrons and holes change the coefficient by 10 μV/K or more up to 10¹⁹ per cm³ at 900 K, and the second set's often at heavier doping and lower temperature too. Those values hang on the gap, and on giving electrons and holes the same relaxation time. r²SCAN usually makes a gap too narrow. HSE06 gives these bands a gap of 1.19 eV.", "The bands have a gap of 0.81 eV, against a gap of 0.81 eV without spin–orbit coupling.", "The sums count the calculated bands' states within 1.2 eV of the band edges, with BoltzTraP2's limit on the Fermi function's argument (fd._FD_XMAX) set to 60. For the second set, our script finds the mean squared velocity at each energy in bins of 0.005 meV, on up to eight randomly shifted k-meshes.", "BoltzTraP2 interpolated the bands from 450 k-points that symmetry leaves distinct, and misses further points near the edges by about 1 meV. The crystal's lattice planes lie up to 12.8 Å apart, so each k-point near a band edge was put on a line of 16 across the zone, at right angles to those planes. As a check, the sums were repeated with lines of half as many, and with a Fourier series that is smoother from one line to the next, each time with other random shifts. That changes the given tables of Seebeck coefficients and conductivities by 5% or less, with a coefficient's size taken as at least 86 μV/K and at most 500.", "The undoped values hang on the gap, and the coefficient above all on the assumption that electrons and holes have the same relaxation time. At 600 K they hold only for a perfect crystal, since a real one's defects can outnumber so few carriers. At 300 K so few carriers cross the gap that they aren't given.", "The values without an axis are for grains of all orientations side by side. It can conduct under 5% as well along a and along b as it does at best, so the coefficient there is of little use, and a few carriers of the other sign can set it.", "The remaining notes are on the crystal's structure and ground state.", "At its size, the gap in r²SCAN is typically 20 to 40% too narrow, by our tests, and can be under half the real one."]}, "run_times": {"this_property": ["r²SCAN+SOC single point with band energies, 3 runs (26 atoms, 40 k-points): from 39 s (bands at 24 k-points) to 2.0 min (bands at 106 k-points) on 16 vCPUs (Intel Xeon), summing to 4.0 min.", "r²SCAN+SOC single point with band energies, 2 runs (26 atoms, 40 k-points, bands at 147 k-points): 4.2 to 7.8 min each on 16 vCPUs (Intel Xeon).", "BoltzTraP2, band interpolation and Boltzmann transport, 3 runs (26 atoms, 16 bands): from 13 s (238 irreducible k-points) to 17 s (450 irreducible k-points) on 4 vCPUs (AMD EPYC), summing to 44 s.", "Together these used 4.3 vCPU-hours."]}}